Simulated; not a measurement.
{"formula": "SrAg2Sb2", "space_group": "I4/mmm", "property": "plasma frequency and Fermi velocity", "method": {"name": "r²SCAN+rVV10", "program": "The DFT code and BoltzTraP2 26.3.1", "known_error": "In our tests on 28 metals, its plasma frequencies missed the measured ones by 13% in the median and were mostly too high, most of all in the magnets Fe and FeSn, at 1.7 and 2.6 times the measured."}, "notes": ["BoltzTraP2 interpolated the bands from 957 irreducible k-points. The sums over the Fermi surface are at 300 K, without spin–orbit coupling. The plasma frequency is Drude's, unscreened. All electrons are taken to have one mean free path λ, which isn't calculated. Correlations that make electrons heavier are left out."], "caution": "The crystal's structure or ground state is in some doubt; see the notes after the results.", "values": {"plasma_frequency_eV": 3.54, "rms_fermi_velocity_1e5_m_per_s": 5.2, "resistivity_times_mean_free_path_1e-16_ohm_m2": 22.6, "lowest_plasma_frequency_eV": 3.4, "highest_plasma_frequency_eV": 3.79, "resistivity_times_mean_free_path_along_best_axis_1e-16_ohm_m2": 18.1, "resistivity_times_mean_free_path_along_worst_axis_1e-16_ohm_m2": 25.8}, "structure": {"cell": {"a": 4.592, "c": 12.363}, "sites": [["Sr", "2a", 0, 0, 0], ["Ag", "4d", 0, 0.5, 0.25], ["Sb", "4e", 0, 0, 0.3816]], "relaxed_in": "r²SCAN+rVV10", "starting_structure": "a calculated one from the Open Quantum Materials Database"}, "ground_state": {"method": "r²SCAN+rVV10", "program": "dft", "energy_above_hull_meV_per_atom": 66, "magnetic_order": "none"}, "notes_on_the_results": {"notes": ["The plasma frequency is 3.40 eV in the ab plane and 3.79 along c, with a root mean square of 3.54. On their own k-mesh, these sums have 0.46 states per eV and atom at the Fermi level.", "The resistivity times λ is 25.8 × 10⁻¹⁶ Ω m² in the ab plane and 18.1 along c, with a harmonic mean of 22.6.", "The remaining notes are on the crystal's structure and ground state.", "Another structure of this formula, one built by analogy with a form of SrCu₂Sb₂, in space group P4/nmm, lies 33 meV per atom below the crystal."]}, "run_times": {"this_property": ["r²SCAN+rVV10 single point with band energies, 2 runs (5 atoms, 400 k-points): 11 s (bands at 65 k-points) and 18 s (bands at 153 k-points) on 4 vCPUs (Intel Xeon).", "r²SCAN+rVV10 single point with band energies, 5 runs (5 atoms, 400 k-points): from 5 s (bands at 320 k-points) to 11 s (bands at 387 k-points) on 16 vCPUs, summing to 41 s.", "BoltzTraP2, band interpolation and Boltzmann transport, 4 runs (5 atoms): from 6 s (3 bands, 65 irreducible k-points) to 10 s (4 bands, 957 irreducible k-points) on 4 vCPUs (Intel Xeon), summing to 31 s.", "Together these used 15 vCPU-minutes."]}}